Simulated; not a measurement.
{"property": "capture of carriers at a defect's level", "host": "wurtzite GaN", "formula": "GaN", "space_group": "P6_3mc", "defect": "Al on a site of Ga next to F on a site of N", "symbol": "Al_Ga–F_N", "level": "(+2/+1)", "series": ["Capture at the levels of Al_Ga–F_N in wurtzite GaN", "Capture at the (+2/+1) level of Al_Ga in wurtzite GaN, alone and with a neighbouring defect", "Capture at the (+2/+1) level of F_N in wurtzite GaN, alone and with a neighbouring defect"], "method": "Every value is calculated by DFT, and not measured, in our plane-wave PAW DFT code. Each is under its method's name: the screened hybrid HSE06; DD-r²SCAN, which is r²SCAN with a share of 1/ε∞ = 0.184 of unscreened exact exchange; the middle-range hybrid HISS; or plain r²SCAN, whose gap is too narrow. The cell has 156 sites, on r²SCAN's lattice, with one mean-value k-point and smooth cutoffs centred on 510 eV (HSE06 and HISS) and 570 eV (DD-r²SCAN and r²SCAN). Each charge's start came from a search of many sites, shapes and spins in r²SCAN and HSE06, on an earlier build. HSE06 relaxed those starts. To find two states that a downhill path joins, one charge's structure is then given the other charge and relaxed. Each method relaxed both states at those spins, and followed each along the line through the minima, with closed shells kept unpolarised. Lower electronic states were searched for at both minima's structures, and not at the other points. The points take a looser SCF tolerance than the default, which moved a test's energy by under 0.2 meV. Where the carrier leaves its orbital on the defect, the difference of the two curves is extended as a straight line. Levels have Kumagai and Oba's correction (Phys. Rev. B 89, 195205), and count from that method's own band edges. The ions beyond the cell are added, as a second vibration that a point charge displaces, to the relaxation energies, Huang–Rhys factors, light, barriers and cross-sections. Cross-sections follow Alkauskas, Yan and Van de Walle (Phys. Rev. B 90, 075202), on each method's anharmonic curves. All take HSE06's electron–phonon coupling with the bands within 26 meV of the edge, uncorrected for the cell's charge, and a point charge's Sommerfeld factor at HSE06's harmonic mean mass. That analysis is by our own code. There is no spin–orbit coupling, dispersion term, vibrational entropy or narrowing of the gap by vibrations.", "lab_check": {"result": "This kind missed most of the marks that were set before it was compared with measurements. Only its levels passed. The figures are HSE06's, mostly for Si, Ge and GaN, and no gate oxide or silicon nitride was checked.", "levels": "Passed in HSE06 and DD-r²SCAN, and missed in the other two. 55 of 57 were found, and missed by 0.13 eV on average (10% of the gap), and by up to 0.67. DD-r²SCAN's missed by 0.13, HISS's by 0.18 and r²SCAN's by 0.28. Differences within a host missed by 0.14 eV, which is 90% of their mean size, though those over 0.2 eV had the right sign in 93% of pairs. The only three in oxides (Ga₂O₃ and ZnO) were all about 0.4 eV too shallow (34 to 71% of their depth). HSE06's gaps of GaN and AlN are 8% too narrow, and the other hybrids' 5 to 16% too wide. Oxides' gaps may be further off.", "relaxation_energies": "Missed. 20 were too large by 0.17 eV on average (53% of the measured mean), as an offset and not a factor, and the other hybrids' were larger still. In GaN about 0.07 eV of that comes from how the measured ones are defined. Changes within a host were good to 28%, and those over 0.1 eV had the right sign in 96% of pairs. Ten phonon energies were 37% too low, largely as they leave out the ions beyond the cell.", "light": "Missed. All 16 energies were too low, by 0.45 eV on average (17%; DD-r²SCAN's missed by 12% and HISS's by 11%) and by up to 1.3 in ZnO, though changes over 0.2 eV within a host all had the right sign. Ten widths in GaN were within 11% on average, but their order was unreliable.", "cross_sections": "Missed badly. 30 of 44 got a value. The 16 that release under three times their relaxation energy were off by a median factor of 10, and by up to 10⁵. The other 14 were off by a median factor of about 6,000, and by up to 10¹⁰ or more, nearly all too low, as were all 7 at attractive centres.", "barriers": "Missed. The cross-sections' own had a value for only 11, which missed by 0.02 eV on average, or as much as their size. Of the 16 classical barriers on the curves, 8 were under 0.1 eV, and the rest were 0.12 to 2.3 eV. So a high barrier or a small cross-section here doesn't show that the real capture is slow."}, "known_error": "A random sample, of 69 levels of 25 defects, was repeated in HSE06 in a cell about twice as large, at one k-point. In gaps over 2 eV the levels moved by 0.3% of the gap on average, the relaxation energies by 1.5% of their mean and the barriers by 5% of theirs. In narrower gaps those were 1.3%, 7% and 27%, the last mostly in a few cases. Cross-sections typically moved under twofold, but at worst by over 10⁵ (in Ge). By the later, fuller set of those repeats, about one in nine distances between the minima, and one in seven Huang–Rhys factors, moved by 10% or more. Searching 26 crossings in all coordinates changed their barriers by about 20% of their mean, and lowered 5 by over 0.1 eV. In a small cell, VASP's HSE06 repeated 172 sums of the two relaxation energies to 0.3% of their mean in the wider gaps, and to 0.5% in the narrower. In one more it ended in another electronic state, and was 55% higher. A barrier that rests on an extended curve is rough. Searching 61 defects again, with three times the random moves, found a lower state at 7 of their 183 stable charges (4%).", "definitions": "Q is the mass-weighted distance along the straight line from the higher charge's minimum (x = 0) to the lower's (x = 1). A charge's relaxation energy is its energy at the other's structure above its own minimum. Its phonon energy is from the cell's curvature along Q about that minimum, and its Huang–Rhys factor counts the phonons in its relaxation. A barrier on the curves is the least classical energy at which the two states meet, with the carrier at its band's edge. Tunnelling or a crossing off the line can make a real activation energy far lower, and a repulsive centre's field adds to it. Marcus's is (released − λ)²/4λ, for the mean relaxation energy λ, where the two are within twofold. A capture is inverted if it releases more than the final charge's relaxation energy. Light's energies are vertical ones, between the level and that band's edge. They're given where they lie in the gap and both charges keep the carrier on the defect, and don't show that it glows. A width is at half height, for a Gaussian. It takes one vibration along the line for all those in the cell, and so is narrower than they would give wherever soft and stiff ones both take part. A cross-section is for direct capture by many phonons alone, into one final structure, and is the coefficient over √(3kT/m), with the density-of-states mass. It leaves out capture through excited or hydrogen-like states, other vibrations, Auger capture and light, so a real one can be far larger. The carrier is taken to be in its band, though many oxides trap holes by themselves. A host's atom between the sites, with an empty site beside it, has sometimes just swung aside by about 1 Å, with its bonds whole. A small v is a vacancy.", "notes_with_values_in_HSE06_unless_they_name_another_method": ["Some of these results are doubtful; see the notes after them."], "band_gap_eV": {"HSE06": 3.21, "DD-r²SCAN": 3.69, "HISS": 4.06, "r²SCAN": 2.36}, "level_above_valence_band_eV": {"HSE06": 2.75, "DD-r²SCAN": 2.96, "HISS": 3.24, "r²SCAN": 2.15}, "distance_between_the_minima_u½Å": {"HSE06": 3.35, "DD-r²SCAN": 3.43, "HISS": 3.41, "r²SCAN": 3.37}, "longest_move_of_an_atom_Å": {"HSE06": 0.5, "DD-r²SCAN": 0.55, "HISS": 0.55, "r²SCAN": 0.53}, "part_of_each_relaxation_energy_from_ions_beyond_the_cell_eV": 0.14, "states": [{"charge": 2, "net_spin_μB": 0, "structure_in_HSE06": "One Al lies on a 4-fold site of Ga, with 3 N at 1.85 Å and 1 F at 1.91 Å. One F lies on a 4-fold site of N, with 1 Al at 1.91 Å, 3 Ga at 2.34 Å and 3 N at 2.95 Å. Those two atoms are 1.91 Å apart.", "relaxation_energy_eV": {"HSE06": 1.17, "DD-r²SCAN": 1.26, "HISS": 1.32, "r²SCAN": 1.13}, "phonon_energy_meV": {"HSE06": 28, "DD-r²SCAN": 29, "HISS": 30, "r²SCAN": 28}, "Huang_Rhys_factor": {"HSE06": 38.0, "DD-r²SCAN": 40.0, "HISS": 41.0, "r²SCAN": 37.0}}, {"charge": 1, "net_spin_μB": 1, "structure_in_HSE06": "One Al lies on a 4-fold site of Ga, with 1 F at 1.81 Å and 3 N at 1.85 to 1.86 Å. One F lies 0.65 Å from a 4-fold site of N, with 1 Al at 1.81 Å, 3 Ga at 2.17 to 2.66 Å and 2 N at 2.72 to 2.74 Å. Those two atoms are 1.81 Å apart.", "relaxation_is_a_rough_one_from_an_extended_curve_in": "HSE06, DD-r²SCAN, HISS and r²SCAN", "relaxation_energy_eV": {"HSE06": 0.79, "DD-r²SCAN": 0.95, "HISS": 1.07, "r²SCAN": 0.88}, "phonon_energy_meV": {"HSE06": 26, "DD-r²SCAN": 28, "HISS": 29, "r²SCAN": 25}, "Huang_Rhys_factor": {"HSE06": 27.0, "DD-r²SCAN": 31.0, "HISS": 34.0, "r²SCAN": 31.0}}], "electron_capture": {"reaction": "Al_Ga–F_N(+2) + e⁻ → Al_Ga–F_N(+1)", "centre": "attractive", "energy_released_eV": {"HSE06": 0.46, "DD-r²SCAN": 0.73, "HISS": 0.81, "r²SCAN": 0.21}, "barrier_rests_on_an_extended_curve_in": "HSE06, DD-r²SCAN, HISS and r²SCAN", "barrier_on_the_curves_eV": {"HSE06": 0.04, "DD-r²SCAN": 0.02, "HISS": 0.02}, "Marcus's_barrier_eV": {"HSE06": 0.07, "DD-r²SCAN": 0.03, "HISS": 0.03, "r²SCAN": 0.16}, "absorbed_light_that_frees_the_carrier_eV": {"HSE06": 1.63, "DD-r²SCAN": 1.99, "HISS": 2.14, "r²SCAN": 1.35}, "doubts_on_the_cross_section": "A value over 2.1e-13 cm² passes what s-wave scattering allows at 300 K, so it only shows that the capture is very fast.", "direct_multiphonon_cross_section_at_300_K_cm²": {"HSE06": 2e-12, "DD-r²SCAN": 5.1e-12, "HISS": 4.5e-12, "r²SCAN": 3.8e-14}, "its_range_among_the_hybrids_in_decades": 0.4, "in_HSE06": {"coupling_eV_per_u½Å": 0.22, "coupling_taken_at": "Al_Ga–F_N(+1)", "Sommerfeld_factor_at_300_K": 15.0, "coefficient_at_300_K_cm³_per_s": 5.1e-05, "cross_section_cm²": {"150 K": 2.6e-12, "450 K": 1.6e-12}, "its_activation_energy_near_300_K_eV": -0.01}}, "hole_capture": {"reaction": "Al_Ga–F_N(+1) + h⁺ → Al_Ga–F_N(+2)", "centre": "repulsive", "energy_released_eV": {"HSE06": 2.75, "DD-r²SCAN": 2.96, "HISS": 3.24, "r²SCAN": 2.15}, "Marcus's_barrier_eV": {"HSE06": 0.8, "DD-r²SCAN": 0.78, "HISS": 0.88, "r²SCAN": 0.32}, "emitted_light_eV": {"HSE06": 1.58, "DD-r²SCAN": 1.71, "HISS": 1.92, "r²SCAN": 1.02}, "its_width_at_0_K_eV": {"HSE06": 0.48, "DD-r²SCAN": 0.49, "HISS": 0.5, "r²SCAN": 0.47}, "direct_multiphonon_cross_section_at_300_K_cm²": {"HSE06": 3.2e-24, "DD-r²SCAN": "under 1e-24", "HISS": "under 1e-24", "r²SCAN": 5e-21}, "in_HSE06": {"coupling_eV_per_u½Å": 0.016, "coupling_taken_at": "Al_Ga–F_N(+1)", "Sommerfeld_factor_at_300_K": 0.0056, "coefficient_at_300_K_cm³_per_s": 3.2e-17, "cross_section_cm²": {"150 K": "under 1e-24", "450 K": 1.3e-22}, "its_activation_energy_near_300_K_eV": 0.23}}, "agreement_between_methods": {"the_level_lies": {"in the gap's upper half": "HSE06, DD-r²SCAN, HISS and r²SCAN"}, "the_lower_barrier_on_the_curves_is": {"the electron's": "HSE06, DD-r²SCAN, HISS and r²SCAN"}, "the_electron's_capture_is": {"not inverted": "HSE06, DD-r²SCAN, HISS and r²SCAN"}, "the_hole's_capture_is": {"inverted": "HSE06, DD-r²SCAN, HISS and r²SCAN"}, "range_of_λ_among_the_hybrids_as_percent_of_its_mean": 19}, "atoms_in_HSE06": {"orbital_that_takes_the_carrier": "By Löwdin's projections at x = 0.4 and one k-point, which can make like atoms differ, it has 22% on Ga3 (mostly p), 9% on Ga2 (mostly p) and 8% on Ga1 (mostly p), and 16% on the half of the atoms that is furthest from the defect.", "bonds_and_near_distances_that_change_most_Å_from_+2_to_+1": ["Ga1–F1 2.335 → 2.168", "Ga2–F1 2.336 → 2.193", "Al1–F1 1.913 → 1.812", "Ga3–N4 1.874 → 1.944", "Ga3–N5 1.874 → 1.942", "Ga3–N6 1.885 → 1.936"], "columns": "atom | place at x = 0, in Å from the defect's middle | move to x = 1, in Å | moments at x = 0 and 1, in μB | Bader charges likewise", "nearest_atoms": ["Al1 | 0.00 0.00 -0.96 | 0.04 -0.03 -0.08 | 0.00 0.01 | 2.50 2.50", "F1 | 0.00 0.00 0.96 | 0.38 -0.24 -0.23 | 0.00 0.09 | -0.90 -0.95", "N1 | 1.56 0.90 -1.39 | 0.03 0.01 -0.06 | 0.00 0.00 | -1.90 -1.90", "N2 | -1.56 0.90 -1.39 | 0.02 -0.01 -0.01 | 0.00 0.01 | -1.90 -1.91", "N3 | 0.00 -1.80 -1.39 | 0.00 -0.03 -0.06 | 0.00 0.00 | -1.90 -1.90", "Ga1 | 0.00 -2.13 1.91 | -0.01 0.10 -0.02 | 0.00 0.06 | 1.67 1.65", "Ga2 | 1.85 1.06 1.91 | -0.11 -0.05 -0.01 | 0.00 0.07 | 1.67 1.64", "Ga3 | -1.85 1.07 1.91 | 0.19 -0.10 0.01 | 0.00 0.31 | 1.67 1.29", "N4 | -3.20 -0.01 1.18 | 0.01 0.02 0.02 | 0.00 0.04 | -1.67 -1.67", "N5 | -1.59 2.77 1.18 | -0.01 0.00 0.01 | 0.00 0.05 | -1.67 -1.68", "N6 | -1.59 0.92 3.77 | -0.04 0.02 0.09 | 0.00 0.07 | -1.67 -1.68"]}, "curves_in_HSE06": {"columns": "x | Q in u½Å | the cell's energy in eV above its own minimum, of Al_Ga–F_N(+2) | of Al_Ga–F_N(+1). Brackets mark a point that the curve leaves out, as one charge's electrons are changing their state there or before it, and a dash one that wasn't obtained.", "points": ["-1.54 | -5.15 | 2.625 | (3.130)", "-1.14 | -3.81 | 1.408 | (1.935)", "-0.75 | -2.51 | 0.602 | (1.138)", "-0.36 | -1.22 | 0.142 | (0.663)", "0.00 | 0.00 | 0.000 | (0.440)", "0.20 | 0.67 | 0.042 | (0.352)", "0.40 | 1.34 | 0.169 | 0.242", "0.60 | 2.01 | 0.377 | 0.124", "0.80 | 2.68 | 0.664 | 0.034", "1.00 | 3.35 | 1.026 | 0.000", "1.42 | 4.74 | 2.000 | 0.165", "1.79 | 5.98 | 3.094 | 0.609", "2.18 | 7.30 | 4.447 | 1.401", "2.60 | 8.70 | (5.970) | 2.591"]}, "host_crystal": {"primitive_cell_Å": ["3.1839 0.0000 0.0000", "-1.5920 2.7574 0.0000", "0.0000 0.0000 5.1846"], "supercell_matrix": [[3, -1, 1], [-2, -3, 2], [1, -2, -2]], "nearest_image_Å": 12.6, "means_over_directions_in_r²SCAN": {"optical_permittivity": 5.43, "static_permittivity": 9.95, "mean_longitudinal_optical_phonon_meV": 91}, "masses_of_one_band_and_valley_in_HSE06": {"electron": {"density_of_states": 0.2, "harmonic_mean": 0.2}, "hole": {"density_of_states": 1.4, "harmonic_mean": 0.51}}}, "notes_on_the_results": {"notes_with_values_in_HSE06_unless_they_name_another_method": ["This Al_Ga–F_N(+2) lies 0.05 eV above the lowest that was found at that charge. The level between the two charges' lowest states is at 2.80 eV from the valence band's edge.", "Al_Ga–F_N(+1) is never the lowest charge (a negative U), by at least 0.22 eV: +2 and 0 are equal at 2.57 eV from the valence band's edge."]}, "run_times": ["HSE06 relaxation and search for lower electronic states in our DFT code, 3 runs (156 atoms): 23 to 29 s each on one H100.", "HSE06 in our DFT code: both charges' relaxations, the points of both curves, and the searches for lower electronic states (156 atoms): 228 s on one H100.", "HSE06 relaxation of the perfect supercell, and band edges in the primitive cell, in our DFT code (156 atoms): 16 s on one H200.", "HSE06 electron–phonon couplings with the band edges in our DFT code (156 atoms): 90 s on one H100.", "DD-r²SCAN in our DFT code: both charges' relaxations, the points of both curves, and the searches for lower electronic states (156 atoms): 242 s on one H100.", "DD-r²SCAN relaxation of the perfect supercell, and band edges in the primitive cell, in our DFT code (156 atoms): 23 s on one H200.", "HISS in our DFT code: both charges' relaxations, the points of both curves, and the searches for lower electronic states (156 atoms): 257 s on one H100.", "HISS relaxation of the perfect supercell, and band edges in the primitive cell, in our DFT code (156 atoms): 27 s on one H200.", "r²SCAN in our DFT code: both charges' relaxations, the points of both curves, and the searches for lower electronic states (156 atoms): 1,100 s on 32 vCPUs (AMD EPYC 9755).", "r²SCAN relaxation of the perfect supercell, and band edges in the primitive cell, in our DFT code (156 atoms): 24 s on 32 vCPUs (AMD EPYC)."]}